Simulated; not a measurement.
{"formula": "Ba2Ge", "space_group": "Pnma", "property": "point defect", "of": {"defect": "Co on Ba's site", "site": ["Ba", "4c", 0.0173, 0.25, 0.1716]}, "method": {"name": "r²SCAN supercell at one k-point, searched from several starting structures in PBEsol, corrected for its size, and set against HSE06's band edges", "program": "VASP 6.6.1, with our DFT code for the band edges and the permittivity, and pydefect 0.10.1 for the correction", "known_error": "Twenty-nine levels of Ti to Cu, nearly all in tetrahedral semiconductors, were 0.2 eV from measured ones on average, but both in gaps of over 3.5 eV were 0.8 too high; formation energies were 0.5 eV off for Schottky and Frenkel pairs, nearly all in halides, and a like calculation of neutral oxygen vacancies was 0.8 eV off."}, "notes": ["Only the nearest neighbours are listed, so longer bonds may be left out."], "caution": "Some of these results are doubtful; see the notes after them.", "values": {"host_band_gap_eV": 0.31, "stable_charges": [0, -1], "further_charges_may_be_stable": true, "transition_levels": [{"charges": "0/-1", "above_valence_band_eV": null, "below_conduction_band_eV": null}], "formation_energy_with_fermi_level_at_valence_band_top_eV": {"0": null, "-1": 2.28, "-2": 3.03}, "formation_energy_with_fermi_level_in_mid_gap_eV": 2.12, "growth_for_these_energies": {"favours_the_defect": "most", "chemical_potentials_from_elements_at_0_K_eV": {"Co": 0.0, "Ba": -0.48}, "in_equilibrium_with": ["elemental Co", "solid BaGe from the Materials Project"]}, "unpaired_electrons": {"-1": 2}}, "structure": {"cell": {"a": 8.485, "b": 5.443, "c": 10.143}, "sites": [["Ba", "4c", 0.0173, 0.25, 0.1716], ["Ba", "4c", 0.1466, 0.25, 0.5846], ["Ge", "4c", 0.2491, 0.25, 0.9017]], "relaxed_in": "r²SCAN", "starting_structure": "a measured one from the Crystallography Open Database"}, "ground_state": {"method": "r²SCAN", "program": "our DFT code", "energy_above_hull_meV_per_atom": 0, "magnetic_order": "none"}, "notes_on_the_results": {"notes": ["Charges from +3 to −3 were calculated, in a supercell of 48 atoms whose images lie 13.2 Å apart. There, at one mean-value k-point, away from Γ, VASP relaxed 46 defect structures with PBEsol, and then, with r²SCAN, the best at each charge that the defect held. A relaxation stops, often at its first step in the second functional, once it is predicted to gain under 4 meV more in the first or 8 meV in the second, and that gain is counted. One that runs out of steps may have up to 50 meV left. The size correction (after Kumagai and Oba) uses a static permittivity of 25 to 38 by axis, from our DFT code's perturbation theory with r²SCAN. That functional gives this crystal a direct gap of only 0.19 eV, so the permittivity is a rough one, from a coarse k-mesh that avoids the points of high symmetry. Of two sites it is on the one that is lowest at a charge of +1, by 0.20 eV in PBEsol. Its other charges were started only there, and on another site its levels may differ.", "Aligned by the mean electrostatic potential, HSE06's valence-band top lies 0.15 eV below r²SCAN's, and its conduction-band bottom 0.01 eV above r²SCAN's, whose gap is 0.15 eV with the supercell's settings. Unless it is said below, a deep level stays put while those edges move, so its depth changes by that edge's shift.", "The level (0/−1) isn't given: a further hole may well be held like the one before it, but this method can't show how deeply. It isn't known whether the defect can turn positive.", "At a charge of −1, with two unpaired electrons and 94% of the atoms' spin on one Co, it has 2 Ge at 2.44 to 2.47 Å and 3 Ba at 3.18 to 3.76 Å, where Ba had 5 Ge at 3.37 to 4.10 Å and 5 Ba at 3.93 to 4.08 Å (of which 2 Ba are now 4.70 to 5.12 Å away and 3 Ge are now 4.72 to 5.96 Å away), and lies 1.7 Å off the site.", "At a charge of +3, +2, +1 and −1 at least one starting structure didn't settle, or rearranged the whole cell, and is left out. Where Co has a partly filled d or f shell, its levels are less sure, since r²SCAN misplaces such a shell.", "These further numbers aren't settled. By r²SCAN's own states, at +3, +2, +1, 0, −1, −2 and −3, (0/−1) lies 0.15 eV inside the valence band.", "These numbers aren't settled, and are only for information. With the Fermi level at the valence-band top, the formation energy came out at 2.27 eV or less at a charge of 0. A bound isn't a run's energy, but that of the next charge with a weakly bound carrier added.", "With the Fermi level at the valence-band top, the formation energy is 3.88 eV at a charge of +3, 2.71 eV at +2, 2.48 eV at +1 and 4.08 eV at −3. By these runs those charges are never stable, and in a larger cell the defect may not keep them.", "The remaining notes are on the crystal's structure and ground state.", "In r²SCAN, a gap as narrow as this crystal's is often half the real one, or less."]}, "run_times": {"this_property": ["Our DFT code, r²SCAN single point, 2 runs (12 atoms): 12 s (24 k-points) and 19 s (90 k-points) on 4 vCPUs (AMD EPYC).", "Our DFT code, HSE06 single point with band energies, 2 runs (12 atoms, 32 k-points): 1.9 min (bands at 2 k-points) and 2.0 min (bands at 4 k-points) on 32 vCPUs (AMD EPYC).", "Our DFT code, r²SCAN single point with band energies (12 atoms, 54 k-points, bands at 4 k-points): 17 s on 4 vCPUs (AMD EPYC).", "Our DFT code, r²SCAN DFPT permittivity and Born charges with their ground state (12 atoms, 24 k-points): 3.1 min on 16 vCPUs (AMD EPYC).", "Our DFT code, r²SCAN DFPT Γ-point phonons with their ground state (12 atoms, 24 k-points): 9.8 min on 16 vCPUs (AMD EPYC).", "pydefect, finite-size charge corrections, 48 runs: 1 to 3 s each on 4 vCPUs (AMD EPYC), summing to 1.7 min.", "Its runs, timed or not, include those on the perfect crystal, and any on an element, but not those behind its hull of competing phases."]}}